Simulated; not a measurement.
{"subject": "a clean grain boundary", "material": "W (bcc)", "boundary": "Σ31 (7-32)[11-2] symmetric tilt boundary", "method": "Plane-wave PAW DFT in our DFT code, at 0 K, without vibrations or spin–orbit coupling. The cell is a periodic bicrystal of 64 atoms, with two equivalent boundaries about 13 Å apart. r²SCAN relaxed its atoms (to 0.01 eV/Å, from a shaken start in place of the program's test for saddles) and its third vector, with the other two held at r²SCAN's bulk lattice. The boundary's energy is the bicrystal's excess over the perfect crystal, on the same k-points in the plane. The work of separation is the energy to part one boundary into two faces in the same repeat, so it has no plastic work and no larger reconstruction. The faces are as the cut leaves them, and may keep part of the boundary. r²SCAN relaxed the faces on a coarser mesh, and their energy is on the bicrystal's. The values in PBEsol and RPBE are single points on r²SCAN's structures, scaled evenly to each method's own bulk volume. The bicrystal's mesh has 80 k-points, a Gaussian smearing of 0.15 eV is extrapolated to none, and the smooth cutoff's middle is 450 eV in r²SCAN, 450 eV in PBEsol and 450 eV in RPBE. The search for lower electronic states was on for these energies.", "search": "Potentials only proposed the structures. 1,247 trials, many with annealing, varied the grains' slide and the boundary's number of atoms, in repeats of up to 2 coincidence cells. Most ran on the learned potential NEP89, and the learned potential PET-MAD ranked the best. The first two searches, which were independent, ended on the same energy. r²SCAN relaxed 5 candidates, and this is the lowest that ended soundly, or the simplest within 0.003 J/m² plus 0.7% of it. The cut is the weakest that the potential found among 48 flat and wavy ones.", "lab_check": "This sort missed its lab check, of clean boundaries in metals. The median of three of our higher-energy boundaries stood for a polycrystal. The energies were measured hot, and ours are at 0 K. Works of separation are unchecked.", "our_tests": "These are of samples from all our crystals. Of 62 boundaries searched again, about three times as long and from other seeds, 4 fell by 3 to 5% in energy and no other by over 1%. In 30, grains 1.7 times as thick changed the energy by 1.3% on average (at most 6.5%), and the excess volume by 0.03 Å (10% of its mean). Relaxing 13 again, with no symmetry and the program's own tolerances and test for saddles, left 12 within 0.5%, while one grain of the other transformed. On six, VASP's r²SCAN was within 3% of our DFT code's in the work of separation, and in the energy within 4%, or 0.003 J/m² for a twin of 0.02.", "geometry": {"relation": "The upper grain is the lower one turned by 180° about the boundary's normal.", "disorientation_deg": 52.2, "lower_grain's_directions": {"x": "[11-2]", "y": "[285]"}, "r²SCAN_lattice_constants_A": [3.169, 3.169, 3.169], "in_series": ["symmetric tilt about [11-2], at 52.2° (the tilt angle, which is 0° on (1-10))"]}, "boundary_energy_J_m2": {"r²SCAN": 2.718, "PBEsol": 2.583, "RPBE": 2.414}, "work_of_separation_J_m2": {"r²SCAN": 5.22, "PBEsol": 5.43, "RPBE": 4.53}, "agreement": "The methods agree on the sign of the boundary's energy, and span 11% of r²SCAN's value. The methods agree on the sign of the work of separation, and span 17% of r²SCAN's value.", "r²SCAN_form": {"about": "A bond joins atoms within 3.83 Å. An atom is disturbed if its nearest shells, of twelve or more atoms, lie, as a root mean square, over a tenth of the shortest bond from their places in either grain. A hole's radius is the distance from its middle to the nearest nucleus. Counts are for one boundary.", "excess_volume_A3_per_A2": 0.31, "repeat_in_coincidence_cells": 1, "repeat's_area_A2": 39.5, "the_boundary's_plane_is": "no mirror or glide plane", "disturbed_atoms_per_nm2": 30.4, "net_bonds_missing_per_nm2": 7.6, "bonds_cut_in_separation_per_nm2": 58.2, "shortest_distances_A": {"bicrystal": {"W–W": 2.48}, "bulk": {"W–W": 2.74}}, "roomiest_hole's_radius_A": {"bicrystal": 2.22, "bulk": 1.77}}, "r²SCAN_sites": {"about": "The 12 most disturbed of the boundary's unlike sites, and then the bulk's.", "columns": ["element", "height_over_the_boundary_A", "in_each_repeat", "bonds", "shortest_bond_A", "mean_bond_A", "voronoi_volume_A3", "bader_charge_e"], "rows": [["W", 0.31, 1, 12, 2.52, 2.86, 16.3, -0.04], ["W", -0.92, 1, 13, 2.48, 2.93, 16.2, -0.02], ["W", 0.56, 1, 15, 2.71, 3.13, 19.4, 0.14], ["W", 0.36, 1, 14, 2.68, 2.99, 17.0, -0.04], ["W", 1.5, 1, 13, 2.48, 2.94, 16.0, -0.1], ["W", -1.19, 1, 14, 2.71, 3.08, 18.8, 0.05], ["W", -1.04, 1, 14, 2.68, 2.99, 16.5, -0.04], ["W", -2.0, 1, 13, 2.52, 2.93, 16.2, -0.08], ["W", 1.94, 1, 14, 2.68, 3.02, 17.3, 0.02], ["W", 1.71, 1, 14, 2.62, 2.97, 16.2, -0.04], ["W", 2.55, 1, 13, 2.64, 2.9, 16.1, -0.07], ["W", -3.11, 1, 13, 2.58, 2.9, 16.0, -0.05], ["W", "bulk", null, 14, 2.74, 2.93, 15.9, 0.0]]}, "r²SCAN_other_forms": [{"repeat_in_coincidence_cells": 2, "boundary_energy_J_m2": 2.78, "excess_volume_A3_per_A2": 0.3}, {"repeat_in_coincidence_cells": 1, "boundary_energy_J_m2": 2.807, "excess_volume_A3_per_A2": 0.3}], "r²SCAN_structure": {"about": "The relaxed bicrystal, in Cartesian Å. One boundary lies at z = 13.19, and the other at about 0.", "cell": [[7.762, 0.0, 0.0], [1.294, 5.093, 0.0], [0.0, 0.0, 26.384]], "atoms": ["W 6.97 3.86 0.31", "W 1.86 4.69 0.36", "W 3.15 0.46 0.56", "W 5.55 1.31 1.50", "W 8.22 2.03 1.71", "W 3.04 2.87 1.94", "W 5.58 3.76 2.55", "W 8.24 4.52 2.92", "W 1.74 0.25 3.21", "W 4.30 1.10 3.72", "W 6.94 1.90 4.14", "W 1.75 2.72 4.48", "W 4.31 3.56 4.90", "W 6.92 4.37 5.31", "W 0.44 0.09 5.70", "W 3.02 0.92 6.10", "W 5.62 1.74 6.51", "W 8.20 2.56 6.91", "W 3.02 3.38 7.31", "W 5.63 4.19 7.72", "W 8.19 5.03 8.14", "W 1.72 0.75 8.50", "W 4.34 1.55 8.91", "W 6.89 2.40 9.38", "W 1.70 3.21 9.68", "W 4.36 4.01 10.08", "W 6.90 4.87 10.66", "W 0.42 0.60 10.91", "W 3.09 1.35 11.19", "W 5.58 2.20 12.00", "W 8.16 3.04 12.15", "W 3.00 3.86 12.27", "W 2.08 1.23 13.50", "W 7.20 0.40 13.55", "W 5.90 4.63 13.76", "W 3.51 3.78 14.69", "W 0.84 3.06 14.90", "W 6.02 2.22 15.13", "W 3.48 1.34 15.74", "W 0.82 0.58 16.12", "W 7.32 4.84 16.41", "W 4.76 3.99 16.91", "W 2.12 3.19 17.33", "W 7.31 2.38 17.67", "W 4.74 1.54 18.09", "W 2.14 0.72 18.50", "W 8.61 5.00 18.89", "W 6.04 4.18 19.30", "W 3.43 3.36 19.70", "W 0.86 2.53 20.11", "W 6.03 1.72 20.50", "W 3.43 0.90 20.91", "W 0.86 0.06 21.33", "W 7.34 4.35 21.69", "W 4.72 3.54 22.11", "W 2.16 2.70 22.57", "W 7.36 1.88 22.87", "W 4.69 1.09 23.27", "W 2.15 0.22 23.86", "W 8.63 4.49 24.10", "W 5.96 3.74 24.38", "W 3.47 2.89 25.20", "W 0.90 2.06 25.35", "W 6.05 1.24 25.46"]}, "run_times": ["search for the boundary's low forms, on the learned potential NEP89 (in LAMMPS) and the learned potential PET-MAD, 2 runs: 336 to 398 s each on 16 vCPUs (AMD EPYC).", "r²SCAN relaxation of the bulk, in our DFT code (1 atoms): 18 s on 16 vCPUs (AMD EPYC).", "r²SCAN relaxation of one form of the boundary, with single points of it and of the perfect crystal, in our DFT code, 5 runs (64 to 128 atoms): 275 to 1,050 s each on 16 vCPUs (AMD EPYC).", "r²SCAN single points of the bicrystal and the perfect crystal, in our DFT code, 2 runs (64 atoms): 418 to 497 s each on 16 vCPUs (AMD EPYC).", "search for the weakest cut, on the learned potential PET-MAD (64 atoms): 76 s on 16 vCPUs (Intel Xeon).", "r²SCAN relaxation and single point of the cleaved cell, in our DFT code (64 atoms): 1,053 s on 16 vCPUs (Intel Xeon).", "PBEsol relaxation of the bulk, in our DFT code (1 atoms): 13 s on 16 vCPUs (AMD EPYC).", "PBEsol single points of the bicrystal and the perfect crystal, in our DFT code (64 atoms): 352 s on 16 vCPUs (Intel Xeon).", "PBEsol single point of the cleaved cell, in our DFT code (64 atoms): 367 s on 16 vCPUs (AMD EPYC).", "RPBE relaxation of the bulk, in our DFT code (1 atoms): 14 s on 16 vCPUs (AMD EPYC).", "RPBE single points of the bicrystal and the perfect crystal, in our DFT code (64 atoms): 259 s on 16 vCPUs (AMD EPYC).", "RPBE single point of the cleaved cell, in our DFT code (64 atoms): 466 s on 16 vCPUs (Intel Xeon).", "r²SCAN single points of the bicrystal and the perfect crystal, in our DFT code (128 atoms): 1,989 s on 32 vCPUs (Intel Xeon)."]}